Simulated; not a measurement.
{"material": "amorphous Si₆₆Al₁₆La₉Mg₉ oxynitride with 26% N", "family": "silicate glasses and oxynitrides", "design": {"base": "Si", "second": "La", "second_percent": 9, "third": "Mg", "third_percent": 9, "fourth": "Al", "fourth_percent": 16, "nitrogen": 26}, "nominal_atomic_percent": {"Al": 6.2, "La": 3.49, "Mg": 3.49, "N": 15.92, "O": 45.31, "Si": 25.58}, "method": "One cell of this glass, which learned potentials quenched from the melt and DFT then relaxed. One cell's values scatter about the glass's. Springs kept the hot anions from pairing. So fast a quench leaves more disorder than a real glass has, and the composition may really crystallise or unmix. VASP then calculated the cells in r²SCAN+rVV10 at one k-point, without spin. A cell counts as relaxed if no force is over 0.15 eV/Å. A learned potential proposes how the ions follow a strain or a field, and directions in which it slides are pinned. That can leave one cell's modulus a fifth too high. The moduli are Voigt's averages, an upper bound. Neighbours are counted within 1.32 times the cation's usual distance to its three nearest anions, and their means are over the cations. The mean bond length averages each kind of bond's median. The formation energy is from the elements' crystals and molecules, whose runs had their own cutoff and k-meshes, with no correction. The electrons' responses are plain r²SCAN's. The spectrum is of independent electrons on a finer mesh, with the empty bands raised by HSE06's shift. Tauc's line is fitted where α is 30,000 to 200,000 per cm, and no gap is given where it ends well below the cells' lowest transitions. The index is at 633 nm, from ε∞ in a finite field, with that spectrum's dispersion.", "check_against_measurements": {"summary": "Against measurements on dense films and bulk glasses of oxides and oxynitrides, this method's mean error, and its root-mean-square error in a change, were: density 1% low and 5% (45 cases); Young's modulus 18% low and 21% (29 cases); index 1% high and 3% (34 cases); dielectric constant κ 3% low and 37% (76 cases); Tauc gap 13% low and 23% (31 cases, and 1 with no value). Over amorphous materials of all sorts, they were 1% high and 2% for 50 bond lengths, and 1% high and 13% for 53 coordination numbers. No formation energy or thermal conductivity was compared.", "properties": {"density": {"bar": "met", "least_change_taken_as_resolved": "12%"}, "Young's modulus": {"bar": "missed, with an error in a change of 21% (23% among films), against a bar of 11% and 64% for predicting no change", "least_change_taken_as_resolved": "26%"}, "refractive index": {"bar": "missed, with an error in a change of 4.1% among films, against a bar of 3.5% and 19% for predicting no change", "least_change_taken_as_resolved": "7%"}, "dielectric constant κ": {"bar": "missed, with an error in a change of 37% (45% among films), against a bar of 15% and 90% for predicting no change", "least_change_taken_as_resolved": "57%"}, "Tauc gap": {"bar": "missed, with an error in a change of 23%, against a bar of 9% and 39% for predicting no change", "least_change_taken_as_resolved": "26%"}, "mean bond length": {"bar": "missed, with an error in a change of 2.7% among films, against a bar of 2% and 22% for predicting no change", "least_change_taken_as_resolved": "4%"}, "mean coordination number": {"bar": "missed, with an error in a change of 13% (15% among films), against a bar of 10% and 69% for predicting no change", "least_change_taken_as_resolved": "17%"}}}, "atoms_in_the_cell": {"Al": 7, "La": 3, "Mg": 4, "N": 16, "O": 45, "Si": 25}, "density_g_per_cm3": 2.934, "youngs_modulus_gpa": 89.543, "mean_coordination": 4.256, "mean_bond_length_angstrom": 1.846, "formation_energy_ev_per_atom": -2.519, "static_dielectric_constant": 7.987, "refractive_index": 1.694, "tauc_gap_ev": 5.504, "bulk_modulus_gpa": 53.216, "shear_modulus_gpa": 36.711, "electronic_dielectric_constant": 2.821, "hse06_gap_between_levels_at_gamma_ev": 4.244, "failures": [], "structure_from_the_learned_potential": {"cubic_cell_side_angstrom": 11.031, "positions_angstrom": {"Al": [[0.34, 6.44, 0.455], [7.324, 4.249, 3.567], [8.075, 7.145, 2.509], [2.389, 9.668, 7.925], [1.861, 5.193, 2.86], [3.236, 7.095, 0.565], [5.146, 2.538, 5.802]], "La": [[9.957, 8.29, 7.503], [5.605, 4.696, 8.284], [1.38, 1.465, 2.284]], "Mg": [[0.469, 5.783, 5.82], [8.834, 5.261, 10.414], [10.403, 9.636, 2.274], [2.452, 9.412, 2.632]], "N": [[6.031, 4.777, 2.381], [4.159, 1.084, 5.341], [7.287, 0.47, 9.833], [0.87, 8.983, 3.801], [10.125, 10.244, 5.682], [7.335, 6.476, 0.71], [4.51, 2.627, 1.632], [10.248, 2.404, 1.142], [3.529, 0.098, 2.662], [1.462, 2.071, 10.771], [1.799, 3.681, 8.438], [10.551, 5.261, 7.587], [8.849, 3.42, 2.929], [9.761, 7.705, 2.653], [9.79, 0.508, 3.153], [4.106, 2.834, 9.778]], "O": [[5.094, 9.612, 4.43], [8.937, 9.99, 8.462], [1.598, 9.629, 9.513], [7.268, 9.078, 10.953], [0.888, 6.221, 3.845], [2.171, 5.137, 6.156], [7.97, 4.631, 8.715], [0.686, 3.87, 2.661], [8.78, 1.636, 7.884], [10.399, 3.551, 9.721], [8.655, 3.796, 6.29], [5.054, 4.959, 10.998], [10.004, 0.904, 9.983], [3.638, 7.106, 9.914], [6.509, 2.503, 6.878], [7.703, 10.212, 4.448], [6.104, 7.391, 9.261], [0.685, 5.757, 9.934], [10.398, 7.326, 5.405], [8.332, 6.368, 6.763], [8.409, 1.435, 5.282], [3.343, 4.388, 3.287], [2.633, 8.724, 0.826], [1.681, 0.126, 4.964], [6.542, 2.962, 10.837], [7.737, 5.907, 4.137], [3.856, 8.666, 7.856], [8.772, 7.148, 9.645], [1.922, 6.095, 1.298], [5.65, 0.421, 0.551], [1.895, 2.456, 6.007], [0.175, 8.151, 0.186], [1.247, 9.108, 6.672], [6.827, 8.271, 2.909], [0.847, 10.458, 1.127], [5.732, 3.309, 4.268], [6.823, 8.004, 5.533], [4.942, 9.615, 9.92], [5.987, 5.509, 6.203], [2.613, 0.33, 7.499], [5.824, 0.804, 3.186], [7.834, 1.29, 1.419], [10.101, 5.244, 1.022], [4.09, 3.485, 6.864], [4.659, 6.972, 1.513]], "Si": [[8.094, 2.291, 6.591], [9.099, 1.782, 2.299], [2.47, 3.759, 6.816], [7.405, 7.551, 10.359], [9.078, 0.04, 4.691], [8.809, 0.435, 8.964], [4.928, 3.324, 0.083], [4.593, 8.168, 9.177], [4.792, 3.81, 2.951], [6.297, 10.246, 10.446], [2.59, 0.977, 6.035], [4.794, 0.955, 1.928], [0.38, 4.603, 8.864], [10.91, 7.557, 3.873], [4.619, 0.086, 4.083], [10.808, 2.188, 10.568], [10.218, 3.927, 1.988], [1.297, 9.307, 0.017], [8.917, 4.967, 7.416], [6.636, 9.037, 4.293], [2.481, 2.731, 9.659], [7.148, 6.435, 5.629], [0.67, 9.853, 5.286], [5.792, 5.891, 1.171], [6.998, 1.468, 0.1]]}}, "structure_relaxed_by_dft": {"cubic_cell_side_angstrom": 10.996, "positions_angstrom": {"Al": [[0.315, 6.426, 0.465], [7.307, 4.232, 3.578], [8.05, 7.119, 2.493], [2.395, 9.65, 7.886], [1.859, 5.161, 2.851], [3.212, 7.06, 0.543], [5.138, 2.54, 5.797]], "La": [[9.947, 8.273, 7.491], [5.584, 4.682, 8.283], [1.316, 1.381, 2.351]], "Mg": [[0.475, 5.773, 5.795], [8.807, 5.221, 10.372], [10.363, 9.586, 2.225], [2.553, 9.289, 2.671]], "N": [[6.021, 4.781, 2.388], [4.137, 1.096, 5.324], [7.243, 0.497, 9.769], [0.883, 8.962, 3.766], [10.1, 10.204, 5.671], [7.309, 6.472, 0.713], [4.502, 2.631, 1.638], [10.212, 2.388, 1.145], [3.51, 0.091, 2.646], [1.47, 2.04, 10.742], [1.806, 3.668, 8.421], [10.526, 5.225, 7.556], [8.817, 3.394, 2.931], [9.742, 7.661, 2.623], [9.765, 0.48, 3.139], [4.119, 2.808, 9.75]], "O": [[5.045, 9.572, 4.414], [8.866, 9.946, 8.428], [1.599, 9.594, 9.463], [7.247, 9.068, 10.911], [0.898, 6.199, 3.834], [2.183, 5.158, 6.15], [7.94, 4.608, 8.679], [0.689, 3.839, 2.67], [8.796, 1.633, 7.838], [10.365, 3.533, 9.705], [8.612, 3.794, 6.245], [5.012, 4.966, 10.979], [9.96, 0.885, 9.963], [3.622, 7.083, 9.859], [6.492, 2.465, 6.876], [7.662, 10.171, 4.453], [6.093, 7.37, 9.224], [0.675, 5.752, 9.906], [10.369, 7.314, 5.38], [8.316, 6.367, 6.748], [8.38, 1.43, 5.245], [3.342, 4.39, 3.309], [2.611, 8.695, 0.821], [1.668, 0.147, 4.931], [6.546, 2.997, 10.826], [7.73, 5.895, 4.132], [3.86, 8.649, 7.797], [8.763, 7.12, 9.617], [1.906, 6.066, 1.291], [5.617, 0.437, 0.533], [1.879, 2.482, 5.967], [0.156, 8.136, 0.176], [1.268, 9.078, 6.634], [6.796, 8.238, 2.899], [0.802, 10.458, 1.074], [5.731, 3.291, 4.266], [6.76, 7.972, 5.528], [4.914, 9.592, 9.882], [5.983, 5.461, 6.189], [2.584, 0.358, 7.48], [5.808, 0.799, 3.176], [7.805, 1.265, 1.406], [10.06, 5.218, 1.024], [4.08, 3.473, 6.858], [4.622, 6.977, 1.521]], "Si": [[8.074, 2.28, 6.56], [9.062, 1.761, 2.298], [2.464, 3.77, 6.804], [7.392, 7.534, 10.328], [9.05, 0.025, 4.678], [8.776, 0.436, 8.925], [4.913, 3.328, 0.095], [4.581, 8.147, 9.127], [4.788, 3.809, 2.957], [6.269, 10.232, 10.398], [2.57, 1.001, 6.011], [4.773, 0.961, 1.917], [0.385, 4.583, 8.845], [10.886, 7.534, 3.844], [4.594, 0.092, 4.071], [10.787, 2.161, 10.545], [10.184, 3.904, 1.995], [1.284, 9.291, 0.007], [8.892, 4.954, 7.382], [6.592, 9.002, 4.283], [2.49, 2.704, 9.638], [7.128, 6.413, 5.617], [0.673, 9.819, 5.257], [5.767, 5.897, 1.186], [6.979, 1.486, 0.086]]}}, "run_times": ["melt and quench on the learned potential PET-MAD-S 1.6 (with VASP's single points, to correct its pressure), 6 runs (98 to 103 atoms): 2,810 to 8,972 s each on 4 vCPUs (AMD EPYC, Intel Xeon).", "r²SCAN+rVV10 relaxation in VASP, 6 runs (98 to 103 atoms): 260 to 1,306 s each on 16 vCPUs (AMD EPYC, Intel Xeon).", "r²SCAN response to a field in VASP, 4 runs (98 to 101 atoms): 1,227 to 3,564 s each on 16 vCPUs (AMD EPYC, Intel Xeon).", "r²SCAN+rVV10 force constants in VASP, 4 runs (98 to 101 atoms): 428 to 795 s each on 16 vCPUs (AMD EPYC, Intel Xeon).", "r²SCAN+rVV10 elastic constants in VASP, 6 runs (98 to 103 atoms): 665 to 1,796 s each on 16 vCPUs (AMD EPYC, Intel Xeon).", "HSE06 levels in VASP, 4 runs (98 to 101 atoms): 183 to 352 s each on 16 vCPUs (AMD EPYC).", "r²SCAN optical spectrum in VASP, 4 runs (98 to 101 atoms): 419 to 777 s each on 16 vCPUs (AMD EPYC, Intel Xeon)."]}